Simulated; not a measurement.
{"formula": "C18H12F2O6", "space_group": "P2_1/c", "property": "orbital make-up of the electronic states", "method": {"name": "r²SCAN+rVV10, with Löwdin's projections of the states", "program": "our DFT code", "known_error": "In our tests on 61 crystals, our DFT code and VASP agreed within 0.05 eV on a centre and 1 point on a share nine times in ten, but another choice of orbitals often changes a share by 10 to 60% of itself, and typically moves a centre by 0.1 eV, or by 0.3 for an early metal's d and 0.7 for a metal's p."}, "notes": ["Our DFT code projects the states on free atoms' orbitals, made orthogonal by Löwdin's method, and our own script averages over energy, so counts and shares are approximate.", "A shell's centre is the mean energy of the middle 80% of its filled states, over all its element's atoms, and its marks are the means around their 10% and 90% points. Its count includes its share of the bonds, so a formally empty shell has one too.", "What a shell has below the lowest energy that is counted, as in the 2s bands of N, O and F, is left out, so its count can be short.", "Energies are from the valence-band top, and states are counted down to −12 eV. A shell may have gaps between its marks, so its centre is a mean and needn't be a level. Weight in a distant band can pull a mark far out, and the centre too.", "The shares of the highest filled and the lowest empty state are means over any states that are degenerate with them. Those within 0.3 eV can differ, since a flatter band nearby can outweigh that state.", "The rest of the states lies in shells that aren't named, such as most elements' outer s, or in no orbital, as between the atoms.", "The remaining notes are on the crystal's structure and ground state.", "In a crystal of molecules, the gap in r²SCAN+rVV10 was typically 35 to 45% narrower than by G₀W₀ in our tests."], "structure": {"cell": {"a": 14.035, "b": 3.866, "c": 13.812, "beta": 99.56}, "sites": [["C", "4e", 0.017, 0.0663, 0.4673], ["C", "4e", 0.0525, 0.2301, 0.3862], ["C", "4e", 0.1676, 0.1422, 0.2852], ["C", "4e", 0.246, 0.5892, 0.6067], ["C", "4e", 0.2918, 0.0397, 0.196], ["C", "4e", 0.2892, 0.5403, 0.5243], ["C", "4e", 0.3796, 0.2102, 0.2064], ["C", "4e", 0.3764, 0.1335, 0.035], ["C", "4e", 0.4235, 0.2434, 0.6242], ["H", "4e", -0.002, 0.2195, 0.3201], ["H", "4e", 0.0724, 0.0013, 0.9029], ["H", "4e", 0.1789, 0.7315, 0.6021], ["H", "4e", 0.2571, 0.6418, 0.4534], ["H", "4e", 0.4123, 0.1899, 0.7774], ["H", "4e", 0.4917, 0.1099, 0.6282], ["O", "4e", 0.1255, 0.1612, 0.7252], ["O", "4e", 0.1384, 0.0458, 0.3685], ["O", "4e", 0.2517, 0.5165, 0.7815], ["F", "4e", 0.4173, 0.1858, 0.9542]], "relaxed_in": "r²SCAN+rVV10", "starting_structure": "a measured one from the Crystallography Open Database"}, "values": {"filled_shells": {"C 2p": {"electrons_per_atom": 2.6, "centre_eV": -4.96, "lower_mark_eV": -9.5, "upper_mark_eV": -0.8}, "H 1s": {"electrons_per_atom": 0.7, "centre_eV": -5.82, "lower_mark_eV": -9.7, "upper_mark_eV": -2.6}, "O 2p": {"electrons_per_atom": 4.4, "centre_eV": -4.67, "lower_mark_eV": -8.8, "upper_mark_eV": -1.9}, "F 2p": {"electrons_per_atom": 5.3, "centre_eV": -5.66, "lower_mark_eV": -8.8, "upper_mark_eV": -2.8}}, "shares_within_0.3_eV_of_the_valence_band_top_percent": {"C 2p": 83, "F 2p": 9, "O 2p": 6, "the rest": 2}, "shares_within_0.3_eV_of_the_conduction_band_bottom_percent": {"C 2p": 77, "O 2p": 6, "H 1s": 5, "the rest": 12}, "shares_of_the_highest_filled_state_percent": {"C 2p": 84, "F 2p": 9, "O 2p": 5, "the rest": 2}, "shares_of_the_lowest_empty_state_percent": {"C 2p": 76, "H 1s": 6, "O 2p": 6, "the rest": 11}}, "ground_state": {"method": "r²SCAN+rVV10", "program": "our DFT code", "energy_above_hull_meV_per_atom": 331, "magnetic_order": "none"}, "notes_on_the_results": {"notes": ["The remaining notes are on the crystal's structure and ground state.", "Its volume ends 6% smaller than in the measured structure from which it began. The calculation leaves out thermal and zero-point expansion."]}, "run_times": {"this_property": ["Our DFT code, r²SCAN+rVV10 single point with density of states (76 atoms, 63 k-points, 224-point k-mesh for the density of states): 2.9 min on 16 vCPUs (Intel Xeon)."]}}